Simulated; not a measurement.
{"formula": "AcCdPO", "space_group": "P4/nmm", "property": "band gap", "method": {"name": "HSE06, without phonons or spin–orbit coupling, but for the values that name the coupling", "program": "dft", "known_error": "In our tests on 150 semiconductors to which it gave 1 to 4 eV, HSE06 missed the measured gap by 0.3 eV on average, and was up to about 1 eV too narrow in ionic ones."}, "notes": ["The change that spin–orbit coupling makes to the gap is from HSE06 made self-consistent with it.", "In our tests on 16 gaps under 4 eV, HSE06 with the coupling was 0.2 eV narrower than measured on average, and it can be 1 eV narrower in an ionic crystal."], "structure": {"origin_choice": 2, "cell": {"a": 4.264, "c": 9.367}, "sites": [["Ac", "2c", 0.25, 0.25, 0.3653], ["Cd", "2a", 0.75, 0.25, 0], ["P", "2c", 0.25, 0.25, 0.8241], ["O", "2b", 0.75, 0.25, 0.5]], "relaxed_in": "r²SCAN", "starting_structure": "a calculated one from the Alexandria database"}, "values": {"band_gap_eV": 2.0, "gap_type": "direct", "valence_top_at": "Γ", "conduction_bottom_at": "Γ", "least_direct_gap_eV": 2.0, "band_gap_with_spin_orbit_eV": 1.92, "least_direct_gap_with_spin_orbit_eV": 1.92}, "ground_state": {"method": "r²SCAN", "program": "dft", "energy_above_hull_meV_per_atom": 0, "band_gap_eV": 1.62, "band_gap_with_spin_orbit_eV": 1.57, "magnetic_order": "none"}, "run_times": {"this_property": ["HSE06 single point, 2 runs (8 atoms): 6 s (32 k-points) and 16 s (64 k-points) on 16 vCPUs (AMD EPYC).", "HSE06+SOC single point (8 atoms, 32 k-points): 2.2 min on 32 vCPUs (Intel Xeon).", "Together these used 77 vCPU-minutes."]}}